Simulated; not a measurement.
{"formula": "MgFe2B4", "space_group": "Immm", "property": "electric field gradients and quadrupole couplings", "method": {"name": "r²SCAN", "program": "dft", "known_error": "In our tests on 74 crystals, none a known magnet or with a U, 83 quadrupole couplings lay typically 10% from the measured ones, but small ones can be far off, and in four salts with nearly degenerate d orbitals Fe's Mössbauer splittings were mostly 1.6 to 3 times too large."}, "notes": ["The gradients are for atoms at rest. Vzz is the tensor's principal value of largest size. A coupling is the size of eQVzz/h, for the isotope's tabulated quadrupole moment Q (Stone, IAEA, INDC(NDS)-0833, 2021). A site's number counts its element's sites in the structure's order.", "The gradients are those of the magnetic state, whose order, uneven filling of the orbitals or slight distortion can give a site a gradient or an asymmetry that the structure's symmetry forbids. Where it makes a site's atoms differ, the largest is given. An NQR line leaves out the hyperfine field of that order, which would split it.", "The remaining notes are on the crystal's structure and ground state.", "r²SCAN puts the magnetic metals Cr, Fe and Co too low in energy beside many of their compounds, so one that has been made can seem unstable, most of all where that element is among its competing phases.", "r²SCAN can give a metal moments that are too large, or that the real one lacks, and can choose the wrong order."], "caution": "Some of these results are doubtful; see the notes after them.", "structure": {"cell": {"a": 2.993, "b": 3.115, "c": 12.739}, "sites": [["Mg", "2a", 0, 0, 0], ["Fe", "4j", 0.5, 0, 0.1904], ["B", "4i", 0, 0, 0.4277], ["B", "4j", 0.5, 0, 0.3563]], "relaxed_in": "r²SCAN", "starting_structure": "a calculated one from the Alexandria database"}, "values": {"sites": {"Mg": {"Vzz_1e21_V_per_m2": 0.14, "asymmetry": 0.04, "isotope": "25Mg", "quadrupole_coupling_size_MHz": 0.66, "highest_NQR_line_MHz": 0.198}, "Fe": {"Vzz_1e21_V_per_m2": -5.67, "asymmetry": 0.89}, "B1": {"Vzz_1e21_V_per_m2": 0.71, "asymmetry": 0.84, "Vzz_axis": "along b", "isotope": "11B", "quadrupole_coupling_size_MHz": 0.696, "highest_NQR_line_MHz": 0.387}, "B2": {"Vzz_1e21_V_per_m2": 0.86, "asymmetry": 0.2, "Vzz_axis": "along b", "isotope": "11B", "quadrupole_coupling_size_MHz": 0.845, "highest_NQR_line_MHz": 0.425}}}, "ground_state": {"method": "r²SCAN", "program": "dft", "energy_above_hull_meV_per_atom": 74, "magnetic_order": "antiferromagnetic"}, "notes_on_the_results": {"notes": ["By Löwdin's projections, B1's p orbital along the axis of Vzz holds 1.01 electrons, and the two across it 0.96 each on average; B2's p orbital along the axis of Vzz holds 0.92 electrons, and the two across it 0.96 each on average. These counts move charge from anions to cations, so they compare only between sites with like neighbours, and to about 0.03 electron. In our tests an imbalance of under 0.2 electron followed the gradient poorly.", "At Mg and Fe, a coarser mesh of k-points may change the gradient by up to a quarter, or by 0.04 × 10²¹ V/m² where it is small.", "Where the asymmetry is near 1, Vzz's sign and axis say little."]}, "run_times": {"this_property": ["r²SCAN single point with electric field gradients, 2 runs (14 atoms, spin-polarised): 21 s (780 k-points) and 49 s (1,632 k-points) on 16 vCPUs (Intel Xeon).", "r²SCAN single point (14 atoms, 768 k-points, spin-polarised): 28 s on 16 vCPUs (Intel Xeon).", "Together these used 26 vCPU-minutes."]}}